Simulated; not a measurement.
{"formula": "RhGeS3", "space_group": "C2/m", "property": "one free layer's structure and bands, and the energy to peel it off the crystal", "method": {"name": "r²SCAN+rVV10, with HSE06 for the gap that is marked so", "program": "dft", "known_error": "In our tests its exfoliation energies lay within the wide scatter of measurements for three crystals and 35% under the one measurement for a fourth, the gaps of 11 monolayers were on average a fifth narrower than tunnelling spectra give on a substrate (which itself narrows them), and the ionisation energies of three dichalcogenides were within 0.15 eV of the usual values on a substrate, so that with the narrow gaps their affinities came out 0.4 to 0.6 eV too large, while wide-gap BN's ionisation energy was 1.5 eV too small. Those tests were all without HSE06."}, "notes": ["The layer's values leave out spin–orbit coupling.", "The shortest contact between the crystal's layers is S–S.", "The layer was relaxed with about 14 Å of vacuum between its images, keeping its symmetry, and wasn't tested for distortions or unstable vibrations. Its cell is converged to about 0.3% by its stress, with any steps made between relaxations in fixed cells.", "The space group and the ground state are the bulk crystal's, as are the sizes of the errors in the later notes, though their warnings about the method hold for the layer too."], "caution": "Some of these results are doubtful; see the notes after them.", "values": {"exfoliation_energy_meV_per_Å2": 17.3, "exfoliation_energy_meV_per_atom": 36, "layer_band_gap_eV": 0.68, "layer_gap_is_direct": true, "layer_valence_top_at": "Γ", "layer_conduction_bottom_at": "Γ", "layer_band_gap_hse06_eV": 1.38, "layer_ionisation_energy_eV": 5.35, "layer_electron_affinity_eV": 4.67, "layer_magnetic_order": "none", "layer_thickness_between_outermost_nuclei_Å": 8.28, "layer_strain_when_freed_percent": {"least": -0.8, "greatest": -0.2}, "layer_spacing_in_the_crystal_Å": 9.65, "shortest_contact_between_layers_Å": 3.4}, "structure": {"free_layer": {"layer_group_in_its_standard_setting": "c2/m11", "cell": {"a": 3.484, "b": 6.152, "gamma": 106.45}, "columns": ["element", "x", "y", "height_Å"], "atoms": [["Rh", 0.115, 0.23, -0.489], ["Rh", 0.885, 0.77, 0.489], ["Ge", 0.4217, 0.8434, -2.833], ["Ge", 0.5783, 0.1566, 2.833], ["S", 0.8804, 0.7607, -4.141], ["S", 0.5969, 0.1938, -2.067], ["S", 0.3255, 0.651, -0.902], ["S", 0.6745, 0.349, 0.902], ["S", 0.4031, 0.8062, 2.067], ["S", 0.1196, 0.2393, 4.141]], "relaxed_in": "r²SCAN+rVV10"}, "bulk_crystal": {"cell": {"a": 11.895, "b": 3.491, "c": 9.657, "beta": 92.79}, "sites": [["Rh", "4i", 0.1132, 0, 0.4483], ["Ge", "4i", 0.4101, 0, 0.2085], ["S", "4i", 0.1407, 0, 0.9246], ["S", "4i", 0.3221, 0, 0.408], ["S", "4i", 0.4121, 0, 0.7151]], "relaxed_in": "r²SCAN+rVV10", "starting_structure": "a calculated one from the Alexandria database"}}, "ground_state": {"method": "r²SCAN+rVV10", "program": "dft", "energy_above_hull_meV_per_atom": 100, "magnetic_order": "none"}, "notes_on_the_results": {"notes": ["Where the edges lie is less sure than the gap, since other valleys may come close.", "In HSE06, by the DFT code, at the same positions and without spin–orbit coupling, the layer's gap is 1.38 eV, direct or nearly so. The crystal's gap in HSE06 is 1.13 eV.", "The remaining notes are on the crystal's structure and ground state.", "In r²SCAN+rVV10, a gap as narrow as this crystal's is often half the real one, or less."]}, "run_times": {"this_property": ["r²SCAN+rVV10 single point, 5 runs (10 atoms): from 11 s (45 k-points, cell with vacuum) to 17 s (180 k-points) on 4 vCPUs (AMD EPYC), summing to 68 s.", "r²SCAN+rVV10 single point, 3 runs (10 atoms, 180 k-points): 6 to 9 s each on 16 vCPUs (AMD EPYC), summing to 24 s.", "r²SCAN+rVV10 relaxation in a fixed cell, 4 runs (10 atoms, 45 k-points, cell with vacuum): from 9 s (6 steps) to 15 s (5 steps) on 16 vCPUs (AMD EPYC), summing to 45 s.", "r²SCAN+rVV10 single point with band energies (10 atoms, 45 k-points, bands at 105 k-points, cell with vacuum): 14 s on 16 vCPUs (AMD EPYC).", "r²SCAN+rVV10 single point with band energies (10 atoms, 45 k-points, bands at 10 k-points, cell with vacuum): 13 s on 4 vCPUs (AMD EPYC).", "HSE06 single point with band energies (10 atoms, 54 k-points, bands at 5 k-points): 32 s on 32 vCPUs (AMD EPYC).", "HSE06 single point with band energies (10 atoms, 96 k-points, bands at 4 k-points): 21 s on 16 vCPUs (AMD EPYC).", "Together these used 50 vCPU-minutes."]}}